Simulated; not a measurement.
{"formula": "ScFe2SiC", "space_group": "Cmcm", "property": "magnetic moments under pressure", "method": {"name": "r²SCAN, from cells of slightly less and more volume with the shape and atoms relaxed, at 0 K", "program": "dft", "known_error": "In our tests of r²SCAN on three strongly magnetic metals, the net moment's fall with pressure was within 12% of the measured one in two of them, but three times too small in YFe₂, and in 29 crystals whose d ln m/d ln V was 1 or more, another meta-GGA found no magnetic order in half, and typically differed by a factor of two in the rest."}, "notes": ["The remaining notes are on the crystal's structure and ground state.", "r²SCAN puts the magnetic metals Cr, Fe and Co too low in energy beside many of their compounds, so one that has been made can seem unstable, most of all where that element is among its competing phases.", "r²SCAN can give a metal moments that are too large, or that the real one lacks, and can choose the wrong order."], "values": {"log_moment_slope_with_log_volume": 2.05, "hydrostatic_bulk_modulus_GPa": 154}, "structure": {"cell": {"a": 3.384, "b": 10.633, "c": 6.897}, "sites": [["Sc", "4c", 0, 0.464, 0.25], ["Fe", "8f", 0, 0.1635, 0.0526], ["Si", "4c", 0, 0.7382, 0.25], ["C", "4a", 0, 0, 0]], "relaxed_in": "r²SCAN", "starting_structure": "a calculated one, made by putting other elements into a structure from the Materials Project or the Crystallography Open Database and relaxing it with the learned potential PET-OMat"}, "ground_state": {"method": "r²SCAN", "program": "dft", "energy_above_hull_meV_per_atom": 6, "magnetic_order": "antiferromagnetic"}, "notes_on_the_results": {"notes": ["With 2% less and more volume (steps of 0.02 in ln V), and the shape and atoms relaxed, in the same magnetic order, the pressure changes by +3.21 and −2.94 GPa, which is a bulk modulus of 154 GPa. Each 1% of volume changes a by 0.40%, b by 0.31% and c by 0.29%.", "The integral of the spin density's size, which is 0.83 μB per atom, changes by −4.19% when squeezed and by +4.01% when stretched, so d ln m/d ln V is 2.05."]}, "run_times": {"this_property": ["r²SCAN relaxation in a fixed cell, 6 runs (20 atoms, 384 k-points, spin-polarised): from 25 s (1 step) to 68 s (4 steps) on 16 vCPUs, summing to 4.3 min."]}}